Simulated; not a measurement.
{"formula": "La2WO6", "space_group": "Pmn2_1", "property": "infrared spectrum", "method": {"name": "r²SCAN, from the harmonic vibrations at Γ and the Born charges", "program": "dft", "known_error": "In our tests of r²SCAN on 200 measured infrared and Raman lines of 41 crystals, half of the frequencies were within 1.6% and nine in ten within 7%, soft ones worst, but no intensity was compared with a measurement."}, "notes": ["By symmetry, the optical modes are 38A2, seen in Raman spectra alone; and 42A1 + 37B1 + 42B2, seen in both Raman and infrared spectra.", "Only a few kinds of bond are examined in naming a mode's motion, so it may also stretch others.", "The lines are at their harmonic, transverse frequencies. Stability away from Γ wasn't calculated. Intensities are areas, averaged over directions and for a mole of the formula as it's written. A relative one has the largest as 100, and is null where symmetry forbids the line. Brackets give the direction of the field that is absorbed. Only the main shares of the kinetic energy are given.", "The values leave out spin–orbit coupling.", "The remaining notes are on the crystal's structure and ground state.", "A real form can lie above another if it is made at high pressure or temperature. DFT can also misrank two forms, as r²SCAN puts rutile above anatase, and hcp Co above bcc.", "In a wide-gap oxide of Ti, V, Nb, Ta, Mo or W, the gap in r²SCAN is typically 0 to 15% below the measured edge of absorption, by our tests."], "structure": {"cell": {"a": 16.578, "b": 8.89, "c": 5.529}, "sites": [["La", "2a", 0, 0.0371, 0], ["La", "2a", 0, 0.7106, 0.4158], ["La", "4b", 0.1598, 0.0059, 0.5065], ["La", "4b", 0.1811, 0.3411, 0.0371], ["W", "2a", 0, 0.2492, 0.5205], ["W", "4b", 0.1682, 0.7299, 0.989], ["O", "2a", 0, 0.0077, 0.5414], ["O", "2a", 0, 0.4482, 0.5373], ["O", "4b", 0.0794, 0.2117, 0.2743], ["O", "4b", 0.0837, 0.2139, 0.7565], ["O", "4b", 0.0957, 0.874, 0.17], ["O", "4b", 0.0996, 0.7709, 0.7283], ["O", "4b", 0.1108, 0.5828, 0.1494], ["O", "4b", 0.2296, 0.572, 0.8593], ["O", "4b", 0.2416, 0.798, 0.231], ["O", "4b", 0.2449, 0.8608, 0.7701]], "relaxed_in": "r²SCAN", "starting_structure": "a measured one from the Crystallography Open Database"}, "values": {"infrared_active_lines": 121, "strongest_line_cm-1": 334, "its_intensity_km_per_mol": 1679, "total_intensity_km_per_mol": 10179, "highest_polar_longitudinal_frequency_cm-1": 913, "lines": [{"frequency_cm-1": 42, "symmetry": "A1 (∥ c)", "relative_intensity": 0, "raman_active": true, "kinetic_energy": "La 59%, W 26%"}, {"frequency_cm-1": 47, "symmetry": "B2 (∥ b)", "relative_intensity": 0, "raman_active": true, "kinetic_energy": "La 53%, W 28%, O 19%"}, {"frequency_cm-1": 48, "symmetry": "B1 (∥ a)", "relative_intensity": 0, "raman_active": true, "kinetic_energy": "La 48%, W 38%"}, {"frequency_cm-1": 54, "symmetry": "B2 (∥ b)", "relative_intensity": 0, "raman_active": true, "kinetic_energy": "La 54%, W 30%, O 15%"}, {"frequency_cm-1": 56, "symmetry": "A2", "relative_intensity": null, "raman_active": true, "kinetic_energy": "La 52%, W 30%, O 18%"}, {"frequency_cm-1": 60, "symmetry": "A1 (∥ c)", "relative_intensity": 0, "raman_active": true, "kinetic_energy": "La 51%, O 32%, W 18%"}, {"frequency_cm-1": 65, "symmetry": "A2", "relative_intensity": null, "raman_active": true, "kinetic_energy": "La 46%, W 39%"}, {"frequency_cm-1": 73, "symmetry": "A2", "relative_intensity": null, "raman_active": true, "kinetic_energy": "O 61%, W 24%, La 15%"}, {"frequency_cm-1": 80, "symmetry": "A1 (∥ c)", "relative_intensity": 0, "raman_active": true, "kinetic_energy": "O 39%, La 38%, W 24%"}, {"frequency_cm-1": 81, "symmetry": "B1 (∥ a)", "relative_intensity": 0, "raman_active": true, "kinetic_energy": "La 42%, O 30%, W 27%"}, {"frequency_cm-1": 87, "symmetry": "B2 (∥ b)", "relative_intensity": 0, "raman_active": true, "kinetic_energy": "La 63%, W 23%"}, {"frequency_cm-1": 89, "symmetry": "B2 (∥ b)", "relative_intensity": 0, "raman_active": true, "kinetic_energy": "W 48%, La 34%, O 18%"}, {"frequency_cm-1": 89, "symmetry": "B1 (∥ a)", "relative_intensity": 0, "raman_active": true, "kinetic_energy": "La 55%, W 31%"}, {"frequency_cm-1": 91, "symmetry": "A1 (∥ c)", "relative_intensity": 0, "raman_active": true, "kinetic_energy": "La 53%, W 41%"}, {"frequency_cm-1": 95, "symmetry": "B2 (∥ b)", "relative_intensity": 0, "raman_active": true, "kinetic_energy": "La 73%, W 19%"}, {"frequency_cm-1": 95, "symmetry": "A1 (∥ c)", "relative_intensity": 2, "raman_active": true, "kinetic_energy": "La 65%, W 27%"}, {"frequency_cm-1": 96, "symmetry": "A2", "relative_intensity": null, "raman_active": true, "kinetic_energy": "La 65%, W 27%"}, {"frequency_cm-1": 98, "symmetry": "A2", "relative_intensity": null, "raman_active": true, "kinetic_energy": "La 42%, W 29%, O 29%"}, {"frequency_cm-1": 102, "symmetry": "A2", "relative_intensity": null, "raman_active": true, "kinetic_energy": "La 68%, W 23%"}, {"frequency_cm-1": 103, "symmetry": "B1 (∥ a)", "relative_intensity": 0, "raman_active": true, "kinetic_energy": "La 85%"}, {"frequency_cm-1": 106, "symmetry": "B1 (∥ a)", "relative_intensity": 0, "raman_active": true, "kinetic_energy": "La 41%, O 33%, W 25%"}, {"frequency_cm-1": 107, "symmetry": "A1 (∥ c)", "relative_intensity": 0, "raman_active": true, "kinetic_energy": "La 78%, W 17%"}, {"frequency_cm-1": 111, "symmetry": "B2 (∥ b)", "relative_intensity": 0, "raman_active": true, "kinetic_energy": "La 84%"}, {"frequency_cm-1": 111, "symmetry": "A1 (∥ c)", "relative_intensity": 0, "raman_active": true, "kinetic_energy": "La 72%"}, {"frequency_cm-1": 115, "symmetry": "A2", "relative_intensity": null, "raman_active": true, "kinetic_energy": "La 69%, O 27%"}, {"frequency_cm-1": 120, "symmetry": "B1 (∥ a)", "relative_intensity": 0, "raman_active": true, "kinetic_energy": "La 53%, O 31%, W 16%"}, {"frequency_cm-1": 120, "symmetry": "A1 (∥ c)", "relative_intensity": 0, "raman_active": true, "kinetic_energy": "La 58%, W 26%, O 16%"}, {"frequency_cm-1": 123, "symmetry": "B2 (∥ b)", "relative_intensity": 0, "raman_active": true, "kinetic_energy": "La 79%"}, {"frequency_cm-1": 123, "symmetry": "A1 (∥ c)", "relative_intensity": 0, "raman_active": true, "kinetic_energy": "La 66%, O 25%"}, {"frequency_cm-1": 124, "symmetry": "A2", "relative_intensity": null, "raman_active": true, "kinetic_energy": "La 51%, O 36%"}, {"frequency_cm-1": 127, "symmetry": "B1 (∥ a)", "relative_intensity": 0, "raman_active": true, "kinetic_energy": "La 61%, O 25%"}, {"frequency_cm-1": 128, "symmetry": "A2", "relative_intensity": null, "raman_active": true, "kinetic_energy": "La 82%, O 16%"}, {"frequency_cm-1": 130, "symmetry": "B2 (∥ b)", "relative_intensity": 0, "raman_active": true, "kinetic_energy": "La 47%, W 32%, O 20%"}, {"frequency_cm-1": 132, "symmetry": "B2 (∥ b)", "relative_intensity": 0, "raman_active": true, "kinetic_energy": "La 49%, O 29%, W 22%"}, {"frequency_cm-1": 134, "symmetry": "A1 (∥ c)", "relative_intensity": 16, "raman_active": true, "kinetic_energy": "La 45%, O 29%, W 26%"}, {"frequency_cm-1": 135, "symmetry": "B1 (∥ a)", "relative_intensity": 9, "raman_active": true, "kinetic_energy": "La 55%, O 30%"}, {"frequency_cm-1": 135, "symmetry": "A2", "relative_intensity": null, "raman_active": true, "kinetic_energy": "La 45%, O 29%, W 26%"}, {"frequency_cm-1": 139, "symmetry": "B1 (∥ a)", "relative_intensity": 14, "raman_active": true, "kinetic_energy": "La 53%, O 32%, W 15%"}, {"frequency_cm-1": 141, "symmetry": "A2", "relative_intensity": null, "raman_active": true, "kinetic_energy": "O 48%, La 42%"}, {"frequency_cm-1": 147, "symmetry": "B2 (∥ b)", "relative_intensity": 7, "raman_active": true, "kinetic_energy": "La 63%, O 26%"}, {"frequency_cm-1": 148, "symmetry": "A1 (∥ c)", "relative_intensity": 6, "raman_active": true, "kinetic_energy": "La 48%, O 40%"}, {"frequency_cm-1": 153, "symmetry": "B2 (∥ b)", "relative_intensity": 5, "raman_active": true, "kinetic_energy": "La 56%, O 26%, W 17%"}, {"frequency_cm-1": 157, "symmetry": "B1 (∥ a)", "relative_intensity": 6, "raman_active": true, "kinetic_energy": "La 57%, O 27%, W 15%"}, {"frequency_cm-1": 160, "symmetry": "A1 (∥ c)", "relative_intensity": 1, "raman_active": true, "kinetic_energy": "La 46%, O 33%, W 21%"}, {"frequency_cm-1": 160, "symmetry": "B2 (∥ b)", "relative_intensity": 3, "raman_active": true, "kinetic_energy": "La 58%, O 22%, W 19%"}, {"frequency_cm-1": 163, "symmetry": "A2", "relative_intensity": null, "raman_active": true, "kinetic_energy": "La 61%, O 26%"}, {"frequency_cm-1": 165, "symmetry": "A1 (∥ c)", "relative_intensity": 0, "raman_active": true, "kinetic_energy": "O 56%, La 43%"}, {"frequency_cm-1": 168, "symmetry": "B1 (∥ a)", "relative_intensity": 0, "raman_active": true, "kinetic_energy": "O 82%"}, {"frequency_cm-1": 171, "symmetry": "B2 (∥ b)", "relative_intensity": 3, "raman_active": true, "kinetic_energy": "O 77%, La 20%"}, {"frequency_cm-1": 171, "symmetry": "A1 (∥ c)", "relative_intensity": 1, "raman_active": true, "kinetic_energy": "La 64%, O 18%, W 18%"}, {"frequency_cm-1": 174, "symmetry": "A2", "relative_intensity": null, "raman_active": true, "kinetic_energy": "La 51%, O 29%, W 20%"}, {"frequency_cm-1": 178, "symmetry": "B2 (∥ b)", "relative_intensity": 0, "raman_active": true, "kinetic_energy": "O 51%, La 33%, W 16%"}, {"frequency_cm-1": 180, "symmetry": "B1 (∥ a)", "relative_intensity": 0, "raman_active": true, "kinetic_energy": "La 48%, O 33%, W 18%"}, {"frequency_cm-1": 180, "symmetry": "A1 (∥ c)", "relative_intensity": 3, "raman_active": true, "kinetic_energy": "O 66%, La 20%"}, {"frequency_cm-1": 191, "symmetry": "B2 (∥ b)", "relative_intensity": 0, "raman_active": true, "kinetic_energy": "La 58%, O 34%"}, {"frequency_cm-1": 193, "symmetry": "B2 (∥ b)", "relative_intensity": 2, "raman_active": true, "kinetic_energy": "La 51%, O 25%, W 24%"}, {"frequency_cm-1": 193, "symmetry": "B1 (∥ a)", "relative_intensity": 0, "raman_active": true, "kinetic_energy": "O 56%, La 36%"}, {"frequency_cm-1": 195, "symmetry": "A1 (∥ c)", "relative_intensity": 6, "raman_active": true, "kinetic_energy": "La 65%, W 24%"}, {"frequency_cm-1": 197, "symmetry": "B1 (∥ a)", "relative_intensity": 3, "raman_active": true, "kinetic_energy": "O 50%, La 43%"}, {"frequency_cm-1": 200, "symmetry": "A2", "relative_intensity": null, "raman_active": true, "kinetic_energy": "O 89%"}, {"frequency_cm-1": 210, "symmetry": "A1 (∥ c)", "relative_intensity": 0, "raman_active": true, "kinetic_energy": "O 64%, La 21%, W 16%"}, {"frequency_cm-1": 210, "symmetry": "A2", "relative_intensity": null, "raman_active": true, "kinetic_energy": "La 46%, O 33%, W 21%"}, {"frequency_cm-1": 212, "symmetry": "B2 (∥ b)", "relative_intensity": 0, "raman_active": true, "kinetic_energy": "O 58%, La 22%, W 20%"}, {"frequency_cm-1": 217, "symmetry": "A2", "relative_intensity": null, "raman_active": true, "kinetic_energy": "O 79%"}, {"frequency_cm-1": 219, "symmetry": "A2", "relative_intensity": null, "raman_active": true, "kinetic_energy": "O 75%, W 17%"}, {"frequency_cm-1": 222, "symmetry": "B1 (∥ a)", "relative_intensity": 0, "raman_active": true, "kinetic_energy": "O 67%, W 19%"}, {"frequency_cm-1": 226, "symmetry": "B1 (∥ a)", "relative_intensity": 3, "raman_active": true, "kinetic_energy": "O 67%, La 17%, W 16%"}, {"frequency_cm-1": 232, "symmetry": "B2 (∥ b)", "relative_intensity": 0, "raman_active": true, "kinetic_energy": "O 82%"}, {"frequency_cm-1": 234, "symmetry": "A1 (∥ c)", "relative_intensity": 3, "raman_active": true, "kinetic_energy": "O 71%, La 15%"}, {"frequency_cm-1": 240, "symmetry": "A2", "relative_intensity": null, "raman_active": true, "kinetic_energy": "O 81%"}, {"frequency_cm-1": 244, "symmetry": "B1 (∥ a)", "relative_intensity": 5, "raman_active": true, "kinetic_energy": "O 86%"}, {"frequency_cm-1": 247, "symmetry": "A1 (∥ c)", "relative_intensity": 1, "raman_active": true, "kinetic_energy": "O 84%"}, {"frequency_cm-1": 248, "symmetry": "B2 (∥ b)", "relative_intensity": 3, "raman_active": true, "kinetic_energy": "O 83%"}, {"frequency_cm-1": 253, "symmetry": "A2", "relative_intensity": null, "raman_active": true, "kinetic_energy": "O 85%"}, {"frequency_cm-1": 258, "symmetry": "B1 (∥ a)", "relative_intensity": 2, "raman_active": true, "kinetic_energy": "O 96%"}, {"frequency_cm-1": 259, "symmetry": "A1 (∥ c)", "relative_intensity": 5, "raman_active": true, "kinetic_energy": "O 85%"}, {"frequency_cm-1": 266, "symmetry": "B2 (∥ b)", "relative_intensity": 1, "raman_active": true, "kinetic_energy": "O 97%"}, {"frequency_cm-1": 268, "symmetry": "B2 (∥ b)", "relative_intensity": 0, "raman_active": true, "kinetic_energy": "O 95%"}, {"frequency_cm-1": 273, "symmetry": "B1 (∥ a)", "relative_intensity": 4, "raman_active": true, "kinetic_energy": "O 93%"}, {"frequency_cm-1": 275, "symmetry": "A1 (∥ c)", "relative_intensity": 0, "raman_active": true, "kinetic_energy": "O 94%"}, {"frequency_cm-1": 278, "symmetry": "A2", "relative_intensity": null, "raman_active": true, "kinetic_energy": "O 92%"}, {"frequency_cm-1": 284, "symmetry": "A2", "relative_intensity": null, "raman_active": true, "kinetic_energy": "O 92%"}, {"frequency_cm-1": 289, "symmetry": "A1 (∥ c)", "relative_intensity": 7, "raman_active": true, "kinetic_energy": "O 91%"}, {"frequency_cm-1": 292, "symmetry": "B1 (∥ a)", "relative_intensity": 14, "raman_active": true, "kinetic_energy": "O 92%"}, {"frequency_cm-1": 303, "symmetry": "B2 (∥ b)", "relative_intensity": 0, "raman_active": true, "kinetic_energy": "O 91%"}, {"frequency_cm-1": 311, "symmetry": "A2", "relative_intensity": null, "raman_active": true, "kinetic_energy": "O 99%"}, {"frequency_cm-1": 311, "symmetry": "A1 (∥ c)", "relative_intensity": 48, "raman_active": true, "kinetic_energy": "O 68%, W 27%"}, {"frequency_cm-1": 311, "symmetry": "B1 (∥ a)", "relative_intensity": 0, "raman_active": true, "kinetic_energy": "O 96%"}, {"frequency_cm-1": 312, "symmetry": "B2 (∥ b)", "relative_intensity": 2, "raman_active": true, "kinetic_energy": "O 68%, W 27%"}, {"frequency_cm-1": 327, "symmetry": "A1 (∥ c)", "relative_intensity": 0, "raman_active": true, "kinetic_energy": "O 87%"}, {"frequency_cm-1": 328, "symmetry": "A2", "relative_intensity": null, "raman_active": true, "kinetic_energy": "O 90%"}, {"frequency_cm-1": 330, "symmetry": "B1 (∥ a)", "relative_intensity": 39, "raman_active": true, "kinetic_energy": "O 86%"}, {"frequency_cm-1": 334, "symmetry": "B2 (∥ b)", "relative_intensity": 100, "raman_active": true, "kinetic_energy": "O 79%, W 16%"}, {"frequency_cm-1": 338, "symmetry": "B1 (∥ a)", "relative_intensity": 0, "raman_active": true, "kinetic_energy": "O 85%"}, {"frequency_cm-1": 348, "symmetry": "A1 (∥ c)", "relative_intensity": 4, "raman_active": true, "kinetic_energy": "O 88%"}, {"frequency_cm-1": 355, "symmetry": "B2 (∥ b)", "relative_intensity": 7, "raman_active": true, "kinetic_energy": "O 96%"}, {"frequency_cm-1": 372, "symmetry": "B1 (∥ a)", "relative_intensity": 29, "raman_active": true, "kinetic_energy": "O 93%"}, {"frequency_cm-1": 373, "symmetry": "A2", "relative_intensity": null, "raman_active": true, "kinetic_energy": "O 92%"}, {"frequency_cm-1": 374, "symmetry": "B2 (∥ b)", "relative_intensity": 0, "raman_active": true, "kinetic_energy": "O 82%"}, {"frequency_cm-1": 383, "symmetry": "A1 (∥ c)", "relative_intensity": 0, "raman_active": true, "kinetic_energy": "O 97%"}, {"frequency_cm-1": 390, "symmetry": "B2 (∥ b)", "relative_intensity": 0, "raman_active": true, "kinetic_energy": "O 98%"}, {"frequency_cm-1": 391, "symmetry": "B1 (∥ a)", "relative_intensity": 1, "raman_active": true, "kinetic_energy": "O 85%"}, {"frequency_cm-1": 392, "symmetry": "A2", "relative_intensity": null, "raman_active": true, "kinetic_energy": "O 91%"}, {"frequency_cm-1": 394, "symmetry": "A1 (∥ c)", "relative_intensity": 30, "raman_active": true, "kinetic_energy": "O 96%"}, {"frequency_cm-1": 408, "symmetry": "A2", "relative_intensity": null, "raman_active": true, "kinetic_energy": "O 96%"}, {"frequency_cm-1": 421, "symmetry": "B2 (∥ b)", "relative_intensity": 0, "raman_active": true, "kinetic_energy": "O 93%"}, {"frequency_cm-1": 423, "symmetry": "B1 (∥ a)", "relative_intensity": 6, "raman_active": true, "kinetic_energy": "O 98%"}, {"frequency_cm-1": 426, "symmetry": "A2", "relative_intensity": null, "raman_active": true, "kinetic_energy": "O 94%"}, {"frequency_cm-1": 430, "symmetry": "A1 (∥ c)", "relative_intensity": 2, "raman_active": true, "kinetic_energy": "O 96%"}, {"frequency_cm-1": 437, "symmetry": "B1 (∥ a)", "relative_intensity": 0, "raman_active": true, "kinetic_energy": "O 98%"}, {"frequency_cm-1": 443, "symmetry": "A1 (∥ c)", "relative_intensity": 3, "raman_active": true, "kinetic_energy": "O 95%"}, {"frequency_cm-1": 446, "symmetry": "A2", "relative_intensity": null, "raman_active": true, "kinetic_energy": "O 95%"}, {"frequency_cm-1": 446, "symmetry": "B2 (∥ b)", "relative_intensity": 0, "raman_active": true, "kinetic_energy": "O 97%"}, {"frequency_cm-1": 448, "symmetry": "B1 (∥ a)", "relative_intensity": 9, "raman_active": true, "kinetic_energy": "O 95%"}, {"frequency_cm-1": 451, "symmetry": "A1 (∥ c)", "relative_intensity": 0, "raman_active": true, "kinetic_energy": "O 95%"}, {"frequency_cm-1": 456, "symmetry": "B2 (∥ b)", "relative_intensity": 0, "raman_active": true, "kinetic_energy": "O 98%"}, {"frequency_cm-1": 474, "symmetry": "B2 (∥ b)", "relative_intensity": 0, "raman_active": true, "kinetic_energy": "O 99%"}, {"frequency_cm-1": 485, "symmetry": "A2", "relative_intensity": null, "raman_active": true, "kinetic_energy": "O 98%"}, {"frequency_cm-1": 487, "symmetry": "A1 (∥ c)", "relative_intensity": 3, "raman_active": true, "kinetic_energy": "O 98%"}, {"frequency_cm-1": 488, "symmetry": "B2 (∥ b)", "relative_intensity": 3, "raman_active": true, "kinetic_energy": "O 98%"}, {"frequency_cm-1": 492, "symmetry": "A1 (∥ c)", "relative_intensity": 0, "raman_active": true, "kinetic_energy": "O 98%"}, {"frequency_cm-1": 498, "symmetry": "A2", "relative_intensity": null, "raman_active": true, "kinetic_energy": "O 97%"}, {"frequency_cm-1": 500, "symmetry": "A1 (∥ c)", "relative_intensity": 0, "raman_active": true, "kinetic_energy": "O 97%"}, {"frequency_cm-1": 514, "symmetry": "B1 (∥ a)", "relative_intensity": 3, "raman_active": true, "kinetic_energy": "O 99%", "motion": "stretches W–O"}, {"frequency_cm-1": 525, "symmetry": "A1 (∥ c)", "relative_intensity": 6, "raman_active": true, "kinetic_energy": "O 99%"}, {"frequency_cm-1": 526, "symmetry": "A2", "relative_intensity": null, "raman_active": true, "kinetic_energy": "O 99%"}, {"frequency_cm-1": 532, "symmetry": "A2", "relative_intensity": null, "raman_active": true, "kinetic_energy": "O 98%", "motion": "stretches W–O"}, {"frequency_cm-1": 541, "symmetry": "B1 (∥ a)", "relative_intensity": 4, "raman_active": true, "kinetic_energy": "O 99%", "motion": "stretches W–O"}, {"frequency_cm-1": 543, "symmetry": "B2 (∥ b)", "relative_intensity": 0, "raman_active": true, "kinetic_energy": "O 98%", "motion": "stretches W–O"}, {"frequency_cm-1": 549, "symmetry": "A1 (∥ c)", "relative_intensity": 11, "raman_active": true, "kinetic_energy": "O 98%", "motion": "stretches W–O"}, {"frequency_cm-1": 552, "symmetry": "B1 (∥ a)", "relative_intensity": 17, "raman_active": true, "kinetic_energy": "O 99%"}, {"frequency_cm-1": 552, "symmetry": "A2", "relative_intensity": null, "raman_active": true, "kinetic_energy": "O 100%", "motion": "stretches W–O"}, {"frequency_cm-1": 557, "symmetry": "B2 (∥ b)", "relative_intensity": 0, "raman_active": true, "kinetic_energy": "O 99%"}, {"frequency_cm-1": 563, "symmetry": "B1 (∥ a)", "relative_intensity": 0, "raman_active": true, "kinetic_energy": "O 98%"}, {"frequency_cm-1": 567, "symmetry": "B2 (∥ b)", "relative_intensity": 0, "raman_active": true, "kinetic_energy": "O 98%"}, {"frequency_cm-1": 580, "symmetry": "A1 (∥ c)", "relative_intensity": 2, "raman_active": true, "kinetic_energy": "O 98%", "motion": "stretches W–O"}, {"frequency_cm-1": 584, "symmetry": "B1 (∥ a)", "relative_intensity": 13, "raman_active": true, "kinetic_energy": "O 96%", "motion": "stretches W–O"}, {"frequency_cm-1": 585, "symmetry": "A2", "relative_intensity": null, "raman_active": true, "kinetic_energy": "O 96%", "motion": "stretches W–O"}, {"frequency_cm-1": 598, "symmetry": "B2 (∥ b)", "relative_intensity": 7, "raman_active": true, "kinetic_energy": "O 99%", "motion": "stretches W–O"}, {"frequency_cm-1": 604, "symmetry": "B2 (∥ b)", "relative_intensity": 3, "raman_active": true, "kinetic_energy": "O 96%", "motion": "stretches W–O"}, {"frequency_cm-1": 611, "symmetry": "A1 (∥ c)", "relative_intensity": 36, "raman_active": true, "kinetic_energy": "O 95%", "motion": "stretches W–O"}, {"frequency_cm-1": 616, "symmetry": "B1 (∥ a)", "relative_intensity": 22, "raman_active": true, "kinetic_energy": "O 96%", "motion": "stretches W–O"}, {"frequency_cm-1": 619, "symmetry": "A2", "relative_intensity": null, "raman_active": true, "kinetic_energy": "O 95%", "motion": "stretches W–O"}, {"frequency_cm-1": 642, "symmetry": "B1 (∥ a)", "relative_intensity": 1, "raman_active": true, "kinetic_energy": "O 95%", "motion": "stretches W–O"}, {"frequency_cm-1": 643, "symmetry": "A1 (∥ c)", "relative_intensity": 0, "raman_active": true, "kinetic_energy": "O 94%", "motion": "stretches W–O"}, {"frequency_cm-1": 667, "symmetry": "A2", "relative_intensity": null, "raman_active": true, "kinetic_energy": "O 92%", "motion": "stretches W–O"}, {"frequency_cm-1": 674, "symmetry": "B2 (∥ b)", "relative_intensity": 12, "raman_active": true, "kinetic_energy": "O 93%", "motion": "stretches W–O"}, {"frequency_cm-1": 690, "symmetry": "B1 (∥ a)", "relative_intensity": 0, "raman_active": true, "kinetic_energy": "O 93%", "motion": "stretches W–O"}, {"frequency_cm-1": 692, "symmetry": "A1 (∥ c)", "relative_intensity": 7, "raman_active": true, "kinetic_energy": "O 91%", "motion": "stretches W–O"}, {"frequency_cm-1": 705, "symmetry": "B2 (∥ b)", "relative_intensity": 4, "raman_active": true, "kinetic_energy": "O 91%", "motion": "stretches W–O"}, {"frequency_cm-1": 716, "symmetry": "A2", "relative_intensity": null, "raman_active": true, "kinetic_energy": "O 91%", "motion": "stretches W–O"}, {"frequency_cm-1": 750, "symmetry": "B2 (∥ b)", "relative_intensity": 6, "raman_active": true, "kinetic_energy": "O 95%", "motion": "stretches W–O"}, {"frequency_cm-1": 750, "symmetry": "A1 (∥ c)", "relative_intensity": 0, "raman_active": true, "kinetic_energy": "O 95%", "motion": "stretches W–O"}, {"frequency_cm-1": 810, "symmetry": "B1 (∥ a)", "relative_intensity": 1, "raman_active": true, "kinetic_energy": "O 99%", "motion": "stretches W–O"}, {"frequency_cm-1": 812, "symmetry": "A2", "relative_intensity": null, "raman_active": true, "kinetic_energy": "O 99%", "motion": "stretches W–O"}, {"frequency_cm-1": 813, "symmetry": "A1 (∥ c)", "relative_intensity": 0, "raman_active": true, "kinetic_energy": "O 99%", "motion": "stretches W–O"}, {"frequency_cm-1": 814, "symmetry": "B2 (∥ b)", "relative_intensity": 2, "raman_active": true, "kinetic_energy": "O 99%", "motion": "stretches W–O"}, {"frequency_cm-1": 887, "symmetry": "B2 (∥ b)", "relative_intensity": 18, "raman_active": true, "kinetic_energy": "O 96%", "motion": "stretches W–O"}, {"frequency_cm-1": 887, "symmetry": "A1 (∥ c)", "relative_intensity": 0, "raman_active": true, "kinetic_energy": "O 96%", "motion": "stretches W–O"}]}, "ground_state": {"method": "r²SCAN", "program": "dft", "energy_above_hull_meV_per_atom": 7, "magnetic_order": "none"}, "notes_on_the_results": {"notes": ["The Born charges, as means over directions and each element's atoms, are 4.36 for La, 6.61 for W and −2.55 for O. A line's dipole needn't follow from the mean Born charges, since their principal values run from 3.53 to 5.18 for La and from −5.04 to −0.82 for O.", "The remaining notes are on the crystal's structure and ground state.", "The crystal lies 7 meV per atom above another structure of this formula, one from the Materials Project in space group P2_12_12_1."]}, "run_times": {"this_property": ["r²SCAN DFPT Γ-point phonons, permittivity and Born charges with their ground state (54 atoms, 12 k-points, further k-points of its own for the field's response): 8.0 min on 16 vCPUs (AMD EPYC)."]}}